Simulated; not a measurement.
{"subject": "A step of wet etching: the Si–Si bond of SiF₃–SiH₂BH₃⁻, attacked in water by peracetic acid, as an oxidant, with 3 further water molecules", "context": "The cluster is a free molecule that stands for one site of boron-doped silicon, with no lattice to hold it. The etchant is met in mixtures of HF, H₂O₂ and acetic acid. Clusters and etchants are crossed systematically, so this needn't be a workable etch, and one step's rate isn't a film's etch rate.", "cluster_smiles": "[BH3-][SiH2:2][Si:1](F)(F)F", "etchant_smiles": "[OH:3][O:4]C(C)=O", "numbered_atoms": "1 is the centre, 2 leaves it, and 3 or an atom like it attacks, and parts from 4. Protons on N, O, S and halogens are free to move, so the names are of the starting forms.", "total_charge": -1, "method": {"search": "A learned potential (OrbMol-v2), with a correction for the solvent that we fitted to DFT, searched at random for the complexes, intermediates and saddles, with protons passing directly or by way of the other molecules. It kept only paths on which the named etchant breaks the named bond, though a water may bind the centre too, and which leave the cluster's other bonds whole. So an attack by another of the molecules, on another bond or on a capping group may be faster. Most of that search ran on a quicker network that we taught to copy the potential, which then refined the lowest. All structures are closed shells, so no path by way of radicals, or of the solid's own electrons and holes, was searched.", "structures_and_vibrations": "B3LYP-D4 in PySCF, in a C-PCM continuum of water with SMD's radii (but at least 2 Å for metals), then converged the lowest candidates, followed each saddle downhill to both its ends by relaxations in short steps, and gave the vibrations, by differences of its forces. Its basis is def2-SVP on H to F, and def2-TZVP on heavier atoms without the main groups' f functions, with diffuse functions on N, chalcogens and halogens. Every structure, vibration and energy here is from DFT or beyond. ", "energies": "Final energies are single points by PySCF, in the def2-TZVPD basis with density fitting, in SMD's continuum of water at 25 °C, with SMD18's radii for Br and I and at least 2 Å for each metal. Elements past Kr have def2's scalar-relativistic core potentials, and there is no other relativity, no spin–orbit coupling and no counterpoise correction. The second continuum is C-PCM, with 1.2 times the van der Waals radii (1.32 Å for H, and at least 2.4 Å for metals) and no surface tensions. The values in a vacuum are on the same structures. There most ions with two or more negative charges don't bind their last electrons, which only the basis holds in. CCSD(T) is a composite estimate of its basis limit in a vacuum, with ωB97M-V's solvation energy added: Hartree–Fock in quadruple zeta, MP2's correlation extrapolated from triple and quadruple zeta (both by PySCF), and Psi4's DLPNO-CCSD(T) less its local MP2 in triple zeta, with its normal cut-offs, but for a tight one on pairs and looser ones on triples. The bases are jun-cc-pV(n+d)Z for H, B to F and Al to Cl, cc-pwCVnZ for the d block, and aug-cc-pwCVnZ less its highest diffuse shell for the heavier p block, with core potentials from Cu on. The d block's outer cores and the heavier p block's d shells are correlated, and other cores are frozen. On 14 small reactions of ours, the local approximation was 0.014 eV (0.6% of their mean size) from canonical CCSD(T) on average, and at most 0.04 eV (3%), and bound every complex a little too weakly.", "charges_and_bond_orders": "Charges, Wiberg's bond orders (both in intrinsic atomic orbitals) and frontier levels are ωB97M-V's in SMD. Atoms are numbered by their lines in that point's own structure, and angles are in degrees.", "free_energies": "A free energy adds to each method's energy the zero-point and thermal terms of a rigid rotor and harmonic oscillator, with Grimme's free-rotor entropy for soft modes, at 1 mol/L. Each state is the lowest arrangement that was found for it, with no symmetry number or entropy of conformers, so values are for one bond. Changes of conformer and of hydrogen bonds, the moves of protons away from an intermediate's centre or within the reactants' and products' complexes, and a metal's uptake of water are all taken to be fast.", "barriers_and_rates": "The barrier is the largest rise in free energy along the path, from the separate reactants, their complex, or any intermediate that is reached before that rise's top. B3LYP-D4, with estimated thermal terms, judges which minima off the path are so reached. But where such a minimum seemed deep enough to raise the barrier, and its way in lay within about 30 kJ/mol of that top, ωB97M-V at 25 °C settles it for all methods. Every method's barrier is along the path that is lowest by ωB97M-V, which needn't be its own lowest. Rates are Eyring's, with no tunnelling or recrossing. The continuum is that of pure water at 25 °C at every temperature, which is a rough stand-in for a hot or concentrated bath, and its own entropy is counted in the energy. Bringing molecules together costs a gas's entropy here, so a barrier from the separate reactants probably grows too fast with temperature, by roughly 15 kJ/mol in 100 K, and these rates give no reliable activation energy."}, "known_errors": "These calculations missed their check against measurements, in every method. On 31 measured rates of molecules in water, ωB97M-V's barriers are 13 kJ/mol (17%) off on average, which is over a hundredfold in rate. It orders 49 of 53 clearly different pairs of molecules' rates rightly, but its differences are about as far off as the measured ones are large. Against 19 etch rates of Si, Ge and their compounds, each taken as one site's barrier, it's 27 kJ/mol (30%) off, and orders only 16 of 21 clear pairs rightly, so it doesn't predict selectivities. Its 22 activation energies are 30 kJ/mol (51%) too low on average. No molecule tested an oxidation, fluoride's attack on Si, or any bond of Si or Ge but Si–O, and nothing tested HfO₂, ZrO₂, a low-k film or any III–V compound but AlN. For Si–Si and Si–H bonds, ωB97M-V's barriers are 4 kJ/mol (5%) off on average against five etch rates of silicon, in baths with no oxidant. In our oxidations by peroxides, ωB97M-V is on average 14 kJ/mol (about 12% of the barrier) above CCSD(T) at 100 highest saddles whose O–O is over 1.7 Å, by up to 49, but on average level with it at 292 shorter ones. So a barrier with a long O–O is probably too high, and its choice between two mechanisms with unlike O–O lengths is unreliable. The products' complex is the lowest oxidised form that was found, which may lie further steps beyond the last saddle. In our own tests, three new searches in place of the one, with an earlier and less thorough way of following them up, moved 102 barriers by 4 kJ/mol (6%) on average, 13 of them by over 10, and by at most 26. Converging and vibrating the structures again in a triple-zeta basis on every atom moved 21 smaller cases' barriers by 1.2 kJ/mol (1.4%) on average, and by at most 4. The forces leave out the grid's response. Adding it, on a finer grid, moved 34 structures' free energies by 0.3 kJ/mol on average (0.4% of a typical barrier), and by at most 3.", "separate_reactants": {"about": "The zero of every level is the cluster alone at 1 mol/L, and the etchant together with its waters at 1 mol/L, each in the continuum.", "cluster": {"centre": "Si3", "centre's_charge": 1.64, "centre's_neighbours": [{"atoms": "Si3–Si2", "group": "SiH₂(B), which leaves", "length_ang": 2.332, "bond_order": 0.93, "charge": 0.29}, {"atoms": "Si3–F4", "group": "F", "length_ang": 1.619, "bond_order": 0.63, "charge": -0.59, "hydrogen_bonds_accepted": 0, "angle_from_the_leaving_atom": 114}, {"atoms": "Si3–F5", "group": "F", "length_ang": 1.62, "bond_order": 0.63, "charge": -0.59, "hydrogen_bonds_accepted": 0, "angle_from_the_leaving_atom": 118}, {"atoms": "Si3–F6", "group": "F", "length_ang": 1.619, "bond_order": 0.63, "charge": -0.59, "hydrogen_bonds_accepted": 0, "angle_from_the_leaving_atom": 114}], "highest_filled_eV": -9.076, "lowest_empty_eV": 0.891}, "etchant_with_its_waters": {"molecules": "C₂H₄O₃ + 3 H₂O", "highest_filled_eV": -11.032}}, "mechanism": "oxidation in several steps", "lowest_path_found": [{"point": "the reactants' complex", "molecules": "BSi₂H₅F₃⁻ + C₂H₄O₃ + 3 H₂O", "free_energy_at_25_C_kJ_per_mol": {"ωB97M-V": 22.8, "PBE0-D3(BJ)": 22.9, "r²SCAN-D4": 19.5, "LC-ωPBE-D3(BJ)": 24.7, "ωB97M-V in C-PCM": 28.8}, "energy_without_thermal_terms_by_ωB97M-V_kJ_per_mol": -30.0, "centre": "Si3", "centre's_charge": 1.62, "centre's_neighbours": [{"atoms": "Si3–Si2", "group": "SiH₂(B), which leaves", "length_ang": 2.332, "bond_order": 0.93, "charge": 0.3}, {"atoms": "Si3–F4", "group": "F", "length_ang": 1.616, "bond_order": 0.63, "charge": -0.58, "hydrogen_bonds_accepted": 0, "angle_from_the_leaving_atom": 115}, {"atoms": "Si3–F5", "group": "F", "length_ang": 1.617, "bond_order": 0.63, "charge": -0.58, "hydrogen_bonds_accepted": 0, "angle_from_the_leaving_atom": 114}, {"atoms": "Si3–F6", "group": "F", "length_ang": 1.619, "bond_order": 0.64, "charge": -0.58, "hydrogen_bonds_accepted": 0, "angle_from_the_leaving_atom": 117}], "imaginary_modes_counted_as_real_per_cm": ["15i"]}, {"point": "saddle 1", "what": "Between the two ends of its descents, Si3–O7 forms and H24 moves from O7 to O12.", "unstable_mode_per_cm": "486i", "that_mode_mostly_changes": ["O12–H24", "O7–H24"], "free_energy_at_25_C_kJ_per_mol": {"ωB97M-V": 49.7, "PBE0-D3(BJ)": 45.0, "r²SCAN-D4": 34.8, "LC-ωPBE-D3(BJ)": 49.7, "ωB97M-V in C-PCM": 57.0}, "energy_without_thermal_terms_by_ωB97M-V_kJ_per_mol": -3.3, "note": "By ωB97M-V, with the thermal terms, it lies under a neighbouring minimum, and so is no barrier from that side.", "centre": "Si3", "centre's_charge": 1.59, "centre's_neighbours": [{"atoms": "Si3–Si2", "group": "SiH₂(B), which leaves", "length_ang": 2.352, "bond_order": 0.91, "charge": 0.27}, {"atoms": "Si3–F4", "group": "F", "length_ang": 1.675, "bond_order": 0.54, "charge": -0.63, "hydrogen_bonds_accepted": 0, "angle_from_the_leaving_atom": 98}, {"atoms": "Si3–F5", "group": "F", "length_ang": 1.633, "bond_order": 0.61, "charge": -0.59, "hydrogen_bonds_accepted": 0, "angle_from_the_leaving_atom": 128}, {"atoms": "Si3–F6", "group": "F", "length_ang": 1.635, "bond_order": 0.6, "charge": -0.6, "hydrogen_bonds_accepted": 0, "angle_from_the_leaving_atom": 122}, {"atoms": "Si3–O7", "group": "OH(O)", "length_ang": 2.091, "bond_order": 0.3, "charge": -0.43, "hydrogen_bonds_accepted": 0, "angle_from_the_leaving_atom": 86}], "other_changing_bonds": [{"atoms": "O7–H24", "length_ang": 1.204, "bond_order": 0.42}, {"atoms": "O12–H24", "length_ang": 1.212, "bond_order": 0.42}]}, {"point": "intermediate 1", "what": "an adduct", "molecules": "BSi₂C₂H₈O₃F₃²⁻ + H₃O⁺ + 2 H₂O", "free_energy_at_25_C_kJ_per_mol": {"ωB97M-V": 54.1, "PBE0-D3(BJ)": 49.3, "r²SCAN-D4": 35.2, "LC-ωPBE-D3(BJ)": 54.3, "ωB97M-V in C-PCM": 64.3}, "energy_without_thermal_terms_by_ωB97M-V_kJ_per_mol": -11.0, "centre": "Si3", "centre's_charge": 1.61, "centre's_neighbours": [{"atoms": "Si3–Si2", "group": "SiH₂(B), which leaves", "length_ang": 2.356, "bond_order": 0.88, "charge": 0.24}, {"atoms": "Si3–F4", "group": "F", "length_ang": 1.65, "bond_order": 0.59, "charge": -0.61, "hydrogen_bonds_accepted": 0, "angle_from_the_leaving_atom": 130}, {"atoms": "Si3–F5", "group": "F", "length_ang": 1.652, "bond_order": 0.58, "charge": -0.61, "hydrogen_bonds_accepted": 0, "angle_from_the_leaving_atom": 123}, {"atoms": "Si3–F6", "group": "F", "length_ang": 1.711, "bond_order": 0.5, "charge": -0.65, "hydrogen_bonds_accepted": 0, "angle_from_the_leaving_atom": 92}, {"atoms": "Si3–O7", "group": "O(O)", "length_ang": 1.839, "bond_order": 0.48, "charge": -0.52, "hydrogen_bonds_accepted": 1, "angle_from_the_leaving_atom": 86}]}, {"point": "saddle 2", "what": "Between the two ends of its descents, Si2–O7 forms, Si3–Si2 breaks, O7–O8 breaks and H29 moves from O14 to O11.", "unstable_mode_per_cm": "455i", "that_mode_mostly_changes": ["O7–O8", "Si2–O7"], "free_energy_at_25_C_kJ_per_mol": {"ωB97M-V": 71.6, "PBE0-D3(BJ)": 56.3, "r²SCAN-D4": 22.0, "LC-ωPBE-D3(BJ)": 84.0, "ωB97M-V in C-PCM": 81.4}, "energy_without_thermal_terms_by_ωB97M-V_kJ_per_mol": 11.7, "centre": "Si3", "centre's_charge": 1.67, "centre's_neighbours": [{"atoms": "Si3–Si2", "group": "SiH₂(B), which leaves", "length_ang": 2.409, "bond_order": 0.74, "charge": 0.28}, {"atoms": "Si3–F4", "group": "F", "length_ang": 1.646, "bond_order": 0.59, "charge": -0.61, "hydrogen_bonds_accepted": 0, "angle_from_the_leaving_atom": 131}, {"atoms": "Si3–F5", "group": "F", "length_ang": 1.645, "bond_order": 0.58, "charge": -0.61, "hydrogen_bonds_accepted": 0, "angle_from_the_leaving_atom": 123}, {"atoms": "Si3–F6", "group": "F", "length_ang": 1.695, "bond_order": 0.51, "charge": -0.64, "hydrogen_bonds_accepted": 0, "angle_from_the_leaving_atom": 89}, {"atoms": "Si3–O7", "group": "O(O)", "length_ang": 1.742, "bond_order": 0.59, "charge": -0.54, "hydrogen_bonds_accepted": 1, "angle_from_the_leaving_atom": 80}], "other_changing_bonds": [{"atoms": "Si2–O7", "length_ang": 2.715, "bond_order": 0.13}, {"atoms": "O7–O8", "length_ang": 1.621, "bond_order": 0.74}, {"atoms": "O11–H29", "length_ang": 1.554, "bond_order": 0.16}], "other_imaginary_modes_counted_as_real_per_cm": ["19i"]}, {"point": "the products' complex", "molecules": "BSi₂H₅OF₃⁻ + C₂H₄O₂ + 3 H₂O", "free_energy_at_25_C_kJ_per_mol": {"ωB97M-V": -502.4, "PBE0-D3(BJ)": -479.5, "r²SCAN-D4": -493.5, "LC-ωPBE-D3(BJ)": -493.3, "ωB97M-V in C-PCM": -498.1}, "energy_without_thermal_terms_by_ωB97M-V_kJ_per_mol": -567.9, "centre": "Si3", "centre's_charge": 2.11, "centre's_neighbours": [{"atoms": "Si3–Si2", "group": "SiH₂(B)(O), which leaves", "length_ang": 3.163, "bond_order": 0, "charge": 0.94}, {"atoms": "Si3–F4", "group": "F", "length_ang": 1.592, "bond_order": 0.65, "charge": -0.57, "hydrogen_bonds_accepted": 0}, {"atoms": "Si3–F5", "group": "F", "length_ang": 1.594, "bond_order": 0.65, "charge": -0.57, "hydrogen_bonds_accepted": 0}, {"atoms": "Si3–F6", "group": "F", "length_ang": 1.587, "bond_order": 0.65, "charge": -0.57, "hydrogen_bonds_accepted": 0}, {"atoms": "Si3–O7", "group": "O(Si)", "length_ang": 1.567, "bond_order": 0.85, "charge": -1.01, "hydrogen_bonds_accepted": 0}]}], "barrier": {"at_25_C_kJ_per_mol": {"ωB97M-V": 71.6, "PBE0-D3(BJ)": 56.3, "r²SCAN-D4": 35.2, "LC-ωPBE-D3(BJ)": 84.0, "ωB97M-V in C-PCM": 81.4}, "range_over_the_methods_kJ_per_mol": 48.8, "that_range_as_percent_of_ωB97M-V's_barrier": 68, "by_ωB97M-V_it_runs": "from the separate reactants to saddle 2", "its_parts_by_ωB97M-V_kJ_per_mol": {"energy_in_a_vacuum": 31.4, "the_continuum": -19.8, "zero_point_energy": 3.1, "thermal_enthalpy": -2.4, "minus_T_times_entropy": 59.2}, "the_same_rise_by_the_structures'_B3LYP-D4_kJ_per_mol": 48.9}, "rates": [{"celsius": 25, "barrier_by_ωB97M-V_kJ_per_mol": 71.6, "log10_of_the_rate_per_second_with_1_mol_per_L_of_etchant": {"ωB97M-V": 0.2, "PBE0-D3(BJ)": 2.9, "r²SCAN-D4": 6.6, "LC-ωPBE-D3(BJ)": -1.9, "ωB97M-V in C-PCM": -1.5}, "log10_of_the_dilute_rate_constant_from_the_separate_reactants_by_ωB97M-V_L_per_mol_s": 0.2}, {"celsius": 80, "barrier_by_ωB97M-V_kJ_per_mol": 82.8, "log10_of_the_rate_per_second_with_1_mol_per_L_of_etchant": {"ωB97M-V": 0.6, "PBE0-D3(BJ)": 2.9, "r²SCAN-D4": 6.0, "LC-ωPBE-D3(BJ)": -1.2, "ωB97M-V in C-PCM": -0.8}}], "net_reaction": {"about": "That bond's reaction with the neutral reagent, between separate molecules in the continuum with no explicit water, each at 1 mol/L but for water, which is pure. The path's own products may differ from these, as by taking up water. Against eight measured equilibria, ωB97M-V's net reactions are 28 kJ/mol (109%) too favourable for the four in which HF replaces a borate's OH, and 6 (47%) off on average for the rest.", "smiles": "CC(=O)OO + [BH3-][SiH2][Si](F)(F)F >> CC(=O)O + [BH3-][SiH2]O[Si](F)(F)F", "free_energy_at_25_C_kJ_per_mol": {"ωB97M-V": -528.1, "PBE0-D3(BJ)": -502.2, "r²SCAN-D4": -512.0, "LC-ωPBE-D3(BJ)": -520.0, "CCSD(T)": -539.4, "ωB97M-V in C-PCM": -527.4}, "energy_without_thermal_terms_by_ωB97M-V_kJ_per_mol": -535.1}, "starts_in_the_search": 6940, "series": ["SiF₃ bound to a substituted Si, in which what changes is the group that leaves", "SiF₃–SiH₂BH₃⁻ with each etchant"], "structures_ang": {"the separate cluster": ["B 0.691 -1.728 -0.351", "Si -0.611 -0.224 -0.657", "Si -0.169 1.593 0.735", "F 1.333 2.183 0.599", "F -1.087 2.918 0.575", "F -0.286 1.270 2.318", "H 1.826 -1.302 -0.575", "H 0.404 -2.642 -1.129", "H 0.584 -2.096 0.821", "H -0.623 0.468 -1.987", "H -2.063 -0.440 -0.350"], "the reactants' complex": ["B -3.745 0.224 0.053", "Si -2.971 0.756 -1.726", "Si -0.651 0.979 -1.651", "F 0.140 -0.310 -1.080", "F -0.142 2.187 -0.705", "F 0.114 1.276 -3.046", "O 2.543 -1.452 1.461", "O 2.913 -1.268 0.091", "C 2.973 0.030 -0.271", "C 3.460 0.160 -1.682", "O 2.694 0.951 0.470", "O 0.655 1.225 2.397", "O 0.240 -2.631 1.212", "O -1.321 -0.664 2.134", "H -3.364 -0.922 0.297", "H -3.336 1.016 0.903", "H -4.974 0.264 -0.025", "H -3.121 -0.179 -2.887", "H -3.326 2.098 -2.293", "H -0.408 -1.947 1.544", "H 2.903 0.967 -2.175", "H 3.359 -0.780 -2.238", "H 4.524 0.444 -1.646", "H 0.369 2.131 2.210", "H 1.379 1.055 1.757", "H 1.651 -1.934 1.365", "H 0.148 -3.389 1.809", "H -2.034 -0.370 1.535", "H -0.674 0.081 2.187"], "saddle 1": ["B -0.335 -1.085 3.462", "Si 0.360 0.579 2.547", "Si 2.122 0.144 1.050", "F 3.385 0.313 2.138", "F 2.771 1.167 -0.046", "F 2.539 -1.381 0.635", "O 0.627 -0.078 -0.394", "O 1.111 -0.544 -1.665", "C 0.839 0.309 -2.673", "C 1.450 -0.180 -3.951", "O 0.202 1.335 -2.540", "O -1.194 -1.581 0.115", "O -1.755 2.140 -0.715", "O -3.251 -0.132 -0.571", "H -1.174 -0.736 4.297", "H -0.864 -1.862 2.657", "H 0.613 -1.656 4.007", "H -0.647 1.375 1.770", "H 0.977 1.599 3.455", "H -1.010 1.838 -1.281", "H 0.728 -0.036 -4.767", "H 2.335 0.444 -4.157", "H 1.758 -1.230 -3.885", "H -0.273 -0.839 -0.148", "H -1.169 -1.719 1.089", "H -1.377 2.166 0.180", "H -2.791 0.747 -0.625", "H -2.046 -1.071 -0.094", "H -3.932 -0.027 0.111"], "intermediate 1": ["B -0.444 2.179 -2.434", "Si 0.829 0.602 -2.317", "Si 2.125 0.739 -0.353", "F 3.390 -0.198 0.142", "F 1.797 1.802 0.868", "F 3.201 1.862 -1.067", "O 0.930 -0.453 0.378", "O 1.160 -0.749 1.791", "C 0.183 -0.325 2.588", "C 0.485 -0.618 4.027", "O -0.831 0.240 2.203", "O -0.374 -2.761 -0.291", "O -2.563 -1.461 -1.102", "O -2.073 0.727 -0.016", "H 0.194 3.168 -2.802", "H -1.362 1.932 -3.221", "H -0.909 2.463 -1.318", "H 0.189 -0.751 -2.372", "H 1.838 0.541 -3.428", "H 0.084 -3.253 -0.989", "H 1.372 -1.251 4.141", "H 0.649 0.343 4.540", "H -0.394 -1.102 4.479", "H -2.282 -0.190 -0.515", "H 0.182 -1.960 -0.131", "H -1.767 -2.021 -0.871", "H -2.553 -1.378 -2.069", "H -1.585 1.342 -0.636", "H -1.473 0.530 0.776"], "saddle 2": ["B -0.367 2.166 -2.486", "Si 0.779 0.504 -2.311", "Si 2.173 0.774 -0.365", "F 3.497 -0.070 0.128", "F 1.872 1.875 0.820", "F 3.122 1.877 -1.234", "O 1.024 -0.386 0.242", "O 1.186 -0.809 1.798", "C 0.223 -0.359 2.561", "C 0.427 -0.715 4.011", "O -0.751 0.292 2.180", "O -0.411 -2.707 -0.237", "O -2.638 -1.395 -0.948", "O -2.014 0.823 0.019", "H 0.353 3.096 -2.852", "H -1.271 1.952 -3.298", "H -0.850 2.496 -1.392", "H 0.049 -0.799 -2.316", "H 1.810 0.310 -3.387", "H -0.031 -3.249 -0.944", "H 1.297 -1.364 4.162", "H 0.562 0.223 4.572", "H -0.485 -1.207 4.381", "H -2.282 -0.095 -0.438", "H 0.181 -1.923 -0.169", "H -1.838 -1.960 -0.749", "H -2.699 -1.361 -1.916", "H -1.524 1.396 -0.634", "H -1.395 0.614 0.802"], "the products' complex": ["B -0.558 0.298 -2.943", "Si 0.824 -0.657 -1.884", "Si 2.244 0.967 0.429", "F 3.186 0.068 1.343", "F 3.235 1.810 -0.492", "F 1.587 2.026 1.411", "O 1.219 0.127 -0.407", "O -0.031 -0.269 2.339", "C -0.132 -1.541 2.016", "C 0.961 -2.404 2.577", "O -1.023 -1.988 1.294", "O -0.464 2.837 -0.817", "O -2.913 -0.658 -0.212", "O -1.684 1.373 1.205", "H -0.185 1.463 -3.132", "H -0.638 -0.278 -4.032", "H -1.657 0.295 -2.384", "H 0.515 -2.049 -1.430", "H 2.161 -0.792 -2.553", "H -1.017 3.583 -1.095", "H 0.608 -3.436 2.698", "H 1.790 -2.404 1.849", "H 1.341 -2.004 3.526", "H -1.227 1.912 0.514", "H -0.427 2.255 -1.603", "H -2.483 -0.459 -1.065", "H -2.243 -1.182 0.287", "H -0.714 0.334 1.868", "H -2.275 0.773 0.692"]}, "run_times": ["search by a learned potential (OrbMol-v2) plus a model of solvation (29 atoms): 613 s on 32 vCPUs (Intel Xeon).", "convergence of saddles, with the descents to their ends, by B3LYP-D4 in C-PCM water, in PySCF, 2 runs (29 atoms): 753 to 2,536 s each on 16 vCPUs (AMD EPYC, Intel Xeon).", "relaxation of the lowest candidates by B3LYP-D4 in C-PCM water, in PySCF, 3 runs (29 atoms): 511 to 847 s each on 16 vCPUs (AMD EPYC, Intel Xeon).", "vibrations by B3LYP-D4 in C-PCM water, in PySCF, 5 runs (29 atoms): 627 to 855 s each on 32 vCPUs (AMD EPYC, Intel Xeon).", "def2-TZVPD single points in PySCF, in four functionals in SMD water, and in ωB97M-V also in C-PCM and a vacuum, 6 runs (29 atoms): 595 to 1,010 s each on 8 vCPUs (AMD EPYC, Intel Xeon).", "search by a learned potential (OrbMol-v2) plus a model of solvation, 3 runs (11 to 18 atoms): 18 to 634 s each on 16 vCPUs (AMD EPYC, Intel Xeon).", "relaxation of the lowest candidates by B3LYP-D4 in C-PCM water, in PySCF, 5 runs (8 to 18 atoms): 30 to 246 s each on 4 vCPUs (AMD EPYC).", "vibrations by B3LYP-D4 in C-PCM water, in PySCF, 4 runs (8 to 12 atoms): 50 to 301 s each on 4 vCPUs (AMD EPYC, Intel Xeon).", "vibrations by B3LYP-D4 in C-PCM water, in PySCF (18 atoms): 214 s on 16 vCPUs (AMD EPYC).", "search by a learned potential (OrbMol-v2) plus a model of solvation, 2 runs (8 to 9 atoms): 22 to 279 s each on 4 vCPUs (AMD EPYC).", "def2-TZVPD single points in PySCF, in four functionals in SMD water, and in ωB97M-V also in C-PCM and a vacuum, 5 runs (8 to 18 atoms): 44 to 325 s each on 4 vCPUs (AMD EPYC, Intel Xeon)."]}